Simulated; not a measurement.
{"formula": "C11H9ClN2O4", "space_group": "P-1", "property": "Bader charges", "method": {"name": "r²SCAN+rVV10, with Bader's analysis of the density", "program": "our DFT code", "known_error": "In our tests on over 100 crystals, our DFT code's and VASP's mean charges of an element differed by 0.01 e in the median, and by about 0.3 e at most, in perchlorates, where our DFT code's match a calculation with all the electrons."}, "notes": ["Sites are numbered by element in the order of the structure's list, and are given only where an element's atoms differ by 0.05 e or more.", "A Bader charge is not an oxidation state: in a salt it's usually smaller, and in an alloy it also counts how the atoms share the space.", "Our own script averages the atoms' charges, and gives any maximum of the density on a bond between two like atoms of a non-metal or metalloid to those atoms."], "caution": "The crystal's structure or ground state is in some doubt; see the notes after the results.", "values": {"mean_charges_e": {"C": 0.12, "H": 0.09, "O": -0.55, "N": 0.17, "Cl": -0.23}, "charges_of_unlike_sites_e": {"C1": -0.02, "C2": 0.04, "C3": 0.03, "C4": 0.04, "C5": 0.02, "C6": 0.48, "C7": 0.21, "C8": 0.03, "C9": 0.43, "C10": 0.04, "C11": 0.01, "H1": 0.11, "H2": 0.11, "H3": 0.09, "H4": 0.11, "H5": 0.09, "H6": 0.09, "H7": 0.06, "H8": 0.06, "H9": 0.06, "O1": -0.52, "O2": -0.69, "O3": -0.49, "O4": -0.48, "N1": -0.03, "N2": 0.36}, "mean_basin_volumes_Å3": {"C": 9.6, "H": 6.0, "O": 15.4, "N": 7.1, "Cl": 29.0}}, "structure": {"cell": {"a": 7.49, "b": 7.184, "c": 11.179, "alpha": 107.3, "beta": 98.57, "gamma": 104.9}, "sites": [["C", "2i", 0.035, 0.3974, 0.1834], ["C", "2i", 0.0353, 0.2064, 0.9541], ["C", "2i", 0.078, 0.0679, 0.7335], ["C", "2i", 0.1172, 0.0126, 0.317], ["C", "2i", 0.12, 0.3232, 0.0889], ["C", "2i", 0.1363, 0.5215, 0.3126], ["C", "2i", 0.1501, 0.1683, 0.8656], ["C", "2i", 0.1625, 0.8701, 0.1011], ["C", "2i", 0.17, 0.62, 0.822], ["C", "2i", 0.2335, 0.9798, 0.2321], ["C", "2i", 0.3403, 0.5854, 0.3778], ["H", "2i", 0.1758, 0.1001, 0.4189], ["H", "2i", 0.1743, 0.0477, 0.6711], ["H", "2i", 0.232, 0.5634, 0.8932], ["H", "2i", 0.2629, 0.851, 0.0422], ["H", "2i", 0.2604, 0.777, 0.8414], ["H", "2i", 0.2728, 0.3622, 0.1192], ["H", "2i", 0.3542, 0.5561, 0.4686], ["H", "2i", 0.4153, 0.5018, 0.3169], ["H", "2i", 0.4087, 0.7501, 0.401], ["O", "2i", 0.0462, 0.7043, 0.4892], ["O", "2i", 0.1738, 0.4942, 0.6964], ["O", "2i", 0.4254, 0.1835, 0.9975], ["O", "2i", 0.4521, 0.3336, 0.8562], ["N", "2i", 0.0182, 0.5863, 0.3787], ["N", "2i", 0.3568, 0.2348, 0.9104], ["Cl", "2i", 0.4782, 0.0879, 0.2939]], "relaxed_in": "r²SCAN+rVV10", "starting_structure": "a measured one from the Crystallography Open Database"}, "ground_state": {"method": "r²SCAN+rVV10", "program": "our DFT code", "energy_above_hull_meV_per_atom": 510, "magnetic_order": "none"}, "notes_on_the_results": {"notes": ["The remaining notes are on the crystal's structure and ground state.", "Its volume ends 7% smaller and its cell's b ends 7% shorter than in the measured structure from which it began. The calculation leaves out thermal and zero-point expansion.", "In our tests on crystals of molecules, so narrow a gap in r²SCAN+rVV10 was typically 25 to 40% narrower than HSE06's, which may itself be too narrow."]}, "run_times": {"this_property": ["Our DFT code, r²SCAN+rVV10 single point with Bader charges (54 atoms, 90 k-points): 40 s on 16 vCPUs (AMD EPYC)."]}}